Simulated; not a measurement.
{"formula": "Y2Pt4CuGe3", "space_group": "P-4m2", "property": "Bader charges", "method": {"name": "r²SCAN, with Bader's analysis of the density", "program": "our DFT code", "known_error": "In our tests on over 100 crystals, our DFT code's and VASP's mean charges of an element differed by 0.01 e in the median, and by about 0.3 e at most, in perchlorates, where our DFT code's match a calculation with all the electrons."}, "notes": ["Sites are numbered by element in the order of the structure's list, and are given only where an element's atoms differ by 0.05 e or more.", "A Bader charge is not an oxidation state: in a salt it's usually smaller, and in an alloy it also counts how the atoms share the space.", "Our own script averages the atoms' charges, and gives any maximum of the density on a bond between two like atoms of a non-metal or metalloid to those atoms.", "Electrons between the atoms, as in an electride, count as an atom's unless the density has a maximum there.", "The values leave out spin–orbit coupling."], "values": {"mean_charges_e": {"Y": 1.85, "Pt": -1.17, "Cu": 0.1, "Ge": 0.28}, "charges_of_unlike_sites_e": {"Pt1": -0.92, "Pt2": -0.94, "Pt3": -1.41, "Ge1": 0.19, "Ge2": 0.33}, "mean_basin_volumes_Å3": {"Y": 15.5, "Pt": 22.9, "Cu": 12.8, "Ge": 15.1}}, "structure": {"cell": {"a": 4.222, "c": 10.149}, "sites": [["Y", "2g", 0, 0.5, 0.2587], ["Pt", "1a", 0, 0, 0], ["Pt", "1b", 0.5, 0.5, 0], ["Pt", "2g", 0, 0.5, 0.6307], ["Cu", "1c", 0.5, 0.5, 0.5], ["Ge", "1d", 0, 0, 0.5], ["Ge", "2g", 0, 0.5, 0.8653]], "relaxed_in": "r²SCAN", "starting_structure": "a calculated one from the Alexandria database"}, "ground_state": {"method": "r²SCAN", "program": "our DFT code", "energy_above_hull_meV_per_atom": 20, "magnetic_order": "none"}, "run_times": {"this_property": ["Our DFT code, r²SCAN single point with Bader charges (10 atoms, 486 k-points): 53 s on 4 vCPUs (AMD EPYC)."]}}